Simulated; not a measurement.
{"formula": "Mg2NF", "space_group": "I4_1/amd", "property": "electronic permittivity and Born charges", "method": {"name": "HSE06 perturbation theory, with the ions held, on the structure from r²SCAN", "program": "dft", "known_error": "In our tests of HSE06 on 19 crystals without moments, the electronic permittivity was typically 2% from the measured one, and at worst 35% too low."}, "notes": ["The indices and the reflectance, at normal incidence, hold well below the gap and above the vibrations, and the polarisability is by Clausius and Mossotti's relation. A single permittivity is a mean over directions, and the single index and the reflectance follow from the mean electronic permittivity. The principal indices are listed lowest first, and the birefringence is their spread.", "Tensors have x along a and y in the plane of a and b, and a Born tensor is that of the atom at its site's listed position, with a row for each direction of the field.", "The structure's stability wasn't tested in HSE06.", "The remaining notes are on the crystal's structure and ground state.", "The gap in r²SCAN is typically 20 to 30% too narrow, by our tests."], "structure": {"origin_choice": 2, "cell": {"a": 4.173, "c": 10.054}, "sites": [["Mg", "8e", 0, 0.25, 0.0874], ["N", "4a", 0, 0.75, 0.125], ["F", "4b", 0, 0.25, 0.375]], "relaxed_in": "r²SCAN", "starting_structure": "a calculated one from the Materials Project"}, "values": {"electronic_permittivity": 3.34, "refractive_index": 1.83, "principal_refractive_indices": [1.812, 1.812, 1.861], "birefringence": 0.05, "reflectance_below_the_gap": 0.086, "electronic_polarisability_Å3_per_formula_unit": 4.58, "electronic_permittivity_tensor": [[3.28, 0, 0], [0, 3.28, 0], [0, 0, 3.46]], "born_charges_e": [{"site": "Mg", "mean": 1.85, "tensor": [[1.65, 0, 0], [0, 2.1, 0], [0, 0, 1.8]]}, {"site": "N", "mean": -2.22, "tensor": [[-2.09, 0, 0], [0, -2.09, 0], [0, 0, -2.47]]}, {"site": "F", "mean": -1.49, "tensor": [[-1.67, 0, 0], [0, -1.67, 0], [0, 0, -1.14]]}]}, "ground_state": {"method": "r²SCAN", "program": "dft", "energy_above_hull_meV_per_atom": 4, "magnetic_order": "none"}, "run_times": {"this_property": ["HSE06 single point (8 atoms, 75 k-points): 5 s on 16 vCPUs (AMD EPYC).", "HSE06 DFPT permittivity and Born charges with their ground state (8 atoms, 75 k-points, 144-point k-mesh for the field's response in a reduced basis, 3×3×3 k-mesh for the exact exchange in that response): 5.6 min on 16 vCPUs (AMD EPYC).", "Together these used 91 vCPU-minutes."]}}